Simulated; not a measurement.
{"formula": "TbSF", "space_group": "P4/nmm", "property": "point defect", "of": {"defect": "Cl on S's site"}, "method": {"name": "HSE06 supercell at one k-point, with the atoms held where r²SCAN left them after a search in PBEsol, and corrected for its size", "program": "VASP 6.6.1, with our DFT code for the band gap and the permittivities, and pydefect 0.10.1 for the correction"}, "notes": ["Charges from +1 to −1 were calculated, in a supercell of 48 atoms whose images lie 10.2 Å apart. There, at one mean-value k-point, away from Γ, VASP relaxed ten defect structures with PBEsol, and then, with r²SCAN, the best at each charge that the defect held. A relaxation stops, often at its first step in the second functional, once it is predicted to gain under 4 meV more in the first or 8 meV in the second, and that gain is counted. One that runs out of steps may have up to 50 meV left. The size correction (after Kumagai and Oba) uses a static permittivity of 13.9 to 15.7 by axis.", "Only the nearest neighbours are listed, so longer bonds may be left out.", "A shallow level's depth isn't the hybrid's own, since the model takes its mass and permittivity from the study in r²SCAN.", "The remaining notes are on the crystal's structure and ground state.", "Tb is calculated as trivalent, with its 4f electrons held in the core, so their moment and levels are left out. Its PAW file is pslibrary's, regenerated with an added f projector that was set by agreement with VASP.", "Tb's filled 4f level can really lie above the anions' bands, and narrow the gap greatly.", "The gap in r²SCAN is typically 20 to 30% too narrow, by our tests."], "caution": "Some of these results are doubtful; see the notes after them.", "structure": {"origin_choice": 2, "cell": {"a": 3.791, "c": 6.813}, "sites": [["Tb", "2c", 0.25, 0.25, 0.2265], ["S", "2c", 0.25, 0.25, 0.6459], ["F", "2a", 0.75, 0.25, 0]], "relaxed_in": "r²SCAN", "starting_structure": "a measured one from the Crystallography Open Database"}, "values": {"host_band_gap_eV": 2.17, "stable_charges": [1, 0], "transition_levels": [{"charges": "+1/0", "above_valence_band_eV": 2.15, "below_conduction_band_eV": 0.02, "kind": "shallow donor"}]}, "ground_state": {"method": "r²SCAN", "program": "our DFT code", "energy_above_hull_meV_per_atom": 0, "magnetic_order_without_4f_moments": "none"}, "notes_on_the_results": {"notes": ["VASP then ran HSE06 on two of the defect's structures and on the perfect cell, with the atoms held. Those are the states that were stable in r²SCAN or might become so, and the hybrid hasn't tested any other charge. The valence-band top is the perfect cell's highest level, moved by r²SCAN's step from its k-point to the true top, and the gap of 2.2 eV is HSE06's by our DFT code. The 4f electrons of Tb are held in the core, so any band edge, level or trapping that they would bring is left out.", "As the Fermi level rises through the gap, the defect's charge goes from +1 to 0. (+1/0) is shallow: no deeper state of its electron was found, and a hydrogen-like model with a calculated band mass of 0.39 free-electron masses binds it by roughly 0.023 eV. No negative state was found to be stable in the gap.", "Counting from the valence-band top, the study from r²SCAN's energies, in the same gap, has (+1/0) shallow, about 0.023 eV from the conduction-band bottom by a hydrogen-like model.", "At a charge of +1, it has 5 Tb at 2.89 to 2.98 Å, 4 F at 3.00 Å and 4 S at 3.31 Å, where S had 5 Tb at 2.82 to 2.86 Å, 4 F at 3.07 Å and 4 S at 3.34 Å.", "In HSE06 some of the charge is in a band at a charge of 0, so that state is left out.", "At a charge of −1 the extra electrons spread widely from each of the search's usual starting structures that settled in PBEsol, whose conduction band lies too low. So four distorted starting structures were relaxed again at a k-point where that band lies 0.89 eV higher. None gave a settled structure with those electrons localised in the gap. A DX centre isn't ruled out.", "These further numbers aren't settled. A state at a charge of 0 isn't counted, since some of the charge is in a band. If it is counted, then by HSE06's own states, at +1 and 0, (+1/0) lies 0.55 eV inside the conduction band. The energy of so spread an electron depends on the cell. At its one k-point, the perfect crystal's lowest empty level lies 0.89 eV above the conduction-band bottom, and the electron gains up to 0.17 eV by exchange with itself."], "on_the_method": {"known_error": "Twenty donors' levels were 0.13 eV from measured ones on average, but the eight deeper than 0.1 eV were 0.3 off and the worst 1.2."}}, "run_times": {"this_property": ["Our DFT code, r²SCAN single point (6 atoms, 100 k-points): 4 s on 4 vCPUs (AMD EPYC).", "Our DFT code, HSE06 single point (6 atoms, 108 k-points): 9 s on 16 vCPUs (AMD EPYC).", "Our DFT code, r²SCAN single point with band energies (6 atoms, 216 k-points, bands at 4 k-points): 4 s on 4 vCPUs (AMD EPYC).", "Our DFT code, r²SCAN DFPT Γ-point phonons, permittivity and Born charges with their ground state (6 atoms, 150 k-points, 600-point k-mesh for the field's response in a reduced basis, 1,568-point k-mesh for the sum of the electric susceptibility): 98 s on 4 vCPUs (AMD EPYC).", "pydefect, finite-size charge corrections, 10 runs: 2 to 3 s each on 4 vCPUs, summing to 21 s.", "Its runs, timed or not, include those on the perfect crystal, and the semilocal search for the defect's structures."]}}